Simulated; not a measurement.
{"formula": "Ca6Cu2Al", "space_group": "Immm", "property": "optical response and colour of a metal", "method": {"name": "r²SCAN", "program": "dft", "known_error": "In our tests on 21 metals, its reflectance near 633 nm missed the measured one by 4 percentage points in the median, but by 19 to 28 in copper, TiN and AuAl₂, and in an earlier test by 38 in VN."}, "notes": ["The spectrum is that of independent particles, without local fields or spin–orbit coupling. The free electrons' damping isn't calculated, but taken as 0.1 eV. The transitions between bands are smeared by 0.1 eV, and their lifetimes, which would smooth peaks and dips, are left out.", "A reflectance is a flat surface's at normal incidence, and the colour is that of its mirror reflection in daylight. They and ε are means over polarisations. The film is free-standing and has that mean ε, and the sunlight is AM1.5G. The sphere is far smaller than the wavelength, and a value for a range is a mean over photon energy.", "r²SCAN puts the filled d bands of Cu too high, so any transitions from them begin too low, in a true metal by some tenths of an eV.", "The lowest plasmon is taken as the first energy at which ε₁ rises through zero with an ε₂ under 2, or under 5 if that zero is sharp. The strongest peak of energy loss can lie far higher. Over 8 eV ε₁ often grazes zero, so the plasmon can be many eV wide, and another zero could have counted. Its energy hasn't been tested against measurement."], "values": {"unscreened_plasma_energy_of_free_electrons_eV": 2.29, "least_unscreened_plasma_energy_over_polarisations_eV": 1.73, "polarisation_of_plasmon_and_onset": "along b", "lowest_plasmon_eV": 10.18, "interband_onset_eV": null, "reflectance_percent": {"450 nm": 55, "550 nm": 64, "633 nm": 65, "650 nm": 65}, "permittivity_at_633_nm": {"ε1": -8.7, "ε2": 10}, "interband_ε2": {"0.5 eV": 101, "0.75 eV": 50, "1 eV": 30, "1.25 eV": 20, "1.5 eV": 16, "2 eV": 9.6, "3 eV": 4.4, "5 eV": 3.0}, "plasmonic_quality_−ε1/ε2_at_633_nm": 0.86, "colour_CIELAB": {"L*": 84, "a*": -2, "b*": 9, "C*": 9}, "sunlight_absorbed_by_an_opaque_piece_percent": 34, "daylight_through_a_10_nm_film_percent": 45, "width_of_hyperbolic_range_eV": 0.0, "absorption_of_a_small_sphere_in_water_um2_per_um3": {"400 to 700 nm": 41, "700 to 1350 nm": 6.4}, "mean_interband_ε2_from_800_to_2500_nm": 38}, "structure": {"cell": {"a": 9.728, "b": 10.067, "c": 10.776}, "sites": [["Ca", "8l", 0, 0.3057, 0.2382], ["Ca", "8m", 0.2006, 0, 0.1739], ["Ca", "8n", 0.2842, 0.3161, 0], ["Cu", "4g", 0, 0.1297, 0], ["Cu", "4i", 0, 0, 0.3867], ["Al", "2b", 0, 0.5, 0.5], ["Al", "2d", 0.5, 0, 0.5]], "relaxed_in": "r²SCAN", "starting_structure": "a calculated one from the Alexandria database"}, "ground_state": {"method": "r²SCAN", "program": "dft", "energy_above_hull_meV_per_atom": 39, "magnetic_order": "none"}, "notes_on_the_results": {"notes": ["The free electrons' plasma energy is 2.29 eV (1.9 along a, 3.0 along b and 1.7 along c). The plasmon is given for light polarised along b, where the crystal conducts best. With the transitions between bands, the lowest plasmon lies at 10.18 eV, where that polarisation's ε₁ rises through zero and ε₂, with the free electrons' part, is 0.36.", "For light polarised along b, the ε₂ of the transitions between bands is already over 1 at 0.3 eV, the lowest energy that is looked at, so no onset is given. A clear window, in which it stays under 1 just above the plasmon, is looked for only where the plasmon lies under 5 eV.", "At 633 nm, depending on the polarisation, it reflects 63% along a, 62% along b and 69% along c, a contrast of 7 points.", "The absorption of a small sphere of it in water has no strong, clear peak between 0.5 and 5 eV, but rises to 100 μm² per μm³ by 5 eV. The sphere's plasmon needs ε₁ near −3.5 and a small ε₂.", "From 0.3 eV, the lowest energy that is looked at, to 0.44 eV, ε₁ is negative for one polarisation and positive for another. But to count as hyperbolic it has to be larger in size than ε₂ in both, and no such range is 0.05 eV wide. Within that stretch it comes nearest at 0.30 eV, where ε is 8.0 + 146i along a, −90 + 195i along b and 9.6 + 159i along c."]}, "run_times": {"this_property": ["r²SCAN single point with independent-particle optics (18 atoms, 5×5×5 k-mesh, 305 bands, k·p interpolation between the k-points): 83 s on 16 vCPUs (AMD EPYC)."]}}